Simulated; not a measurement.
{"layers_of": "O", "formula": "O", "series": "Only the coverage changes.", "face": "IrAl(110)", "about": "Part of a network of reactions for the thermal atomic layer deposition of IrAl on itself. The slab was cut from the crystal at rev-vdW-DF2's lattice (a = 3.006 Å), and is 6.5 Å thick, with its lowest 50% of atoms held and Al and Ir outermost. In rev-vdW-DF2 it had the lowest surface energy, by only 1 to 3%, of 8 endings of 5 low-index faces that aren't polar, each in its smallest cell, at chemical potentials midway between those of the film's equilibria with its two neighbouring solids. In rev-vdW-DF2's tests of this slab with Cl, CO and an adatom, a finer k-mesh than the energies' moved an energy of adsorption by up to 0.04 eV (2.2%), a wider cell (where the site was the same) by 0.02 eV (1.0%), and more held layers by 0.08 eV (4.1%), where the percentages are of those energies' mean size.", "method": "Plane-wave PAW DFT in our DFT code. rev-vdW-DF2 made the structures and vibrations, from starts that learned potentials proposed, and r²SCAN+rVV10, optB88-vdW and RPBE are single points on those structures. optB88-vdW is close kin to rev-vdW-DF2, so their agreement shows little. RPBE has no dispersion, so it binds large fragments too weakly, to the slab and to each other. A star marks what is adsorbed. Energies are electronic, with no zero-point energy unless they say so. PET-MAD ran with D3 dispersion. The slab is Al32Ir32, with its lowest 32 atoms held, in a cell of 1.02 nm² by 22.5 Å, with a dipole correction. Its k-mesh is 2×2 shifted for structures and 3×3 for energies, which are extrapolated from a Gaussian smearing of 0.2 eV. Each energy had a search for lower electronic states. rev-vdW-DF2's also tested for a magnet, and the other methods have spin only where it found one. Each layer is the lowest that was found with every copy whole and touching the slab, and with no atom of the slab over about 1.8 Å from its site. It has to repeat with the cell, so an order that doesn't fit is missed. Copies may not come within bonding distance, of about 1.25 single bonds, except by metal, Si or B atoms, or as bare P. Nothing here tests a layer against breaking up, or against a compound of the film.", "known_errors": ["Against 9 binding energies of H, O and small molecules on Ru, Rh and Ir, derived from measurements, the mean absolute error was 0.33 eV (29% of the mean size) in rev-vdW-DF2, 0.49 (43%) in r²SCAN+rVV10, 0.33 (29%) in optB88-vdW and 0.29 (25%) in RPBE. In rev-vdW-DF2, all of them were too strong. RPBE's error is mostly that of NH₃ and two alkanes, which it binds too weakly or not at all. In rev-vdW-DF2, 7 differences between them of over 0.2 eV (0.61 on average) were 25% off, and 100% had the right sign. So rev-vdW-DF2 missed our pass mark (0.2 eV and 25%, with differences under 50% off and 85% right in sign). Trends between faces are barely tested. No measured case had a halogen, a precursor or a large ligand, or was on Mo or a compound.", "Against the 7 densest layers seen in vacuum on Ru and Rh, the mean absolute error was 0.10 of a layer (17% of the mean size) in rev-vdW-DF2, 0.14 (23%) in r²SCAN+rVV10, 0.10 (17%) in optB88-vdW and 0.08 (14%) in RPBE. Ours end where one more molecule binds by under 30 kT, partly at assumed temperatures, and Cl's and Br's were 56% and 31% too dense in rev-vdW-DF2, though slow sticking may limit the measured ones. Against 2 measured falls of binding with coverage on Ru, the mean absolute error was 0.18 eV (41% of the mean size) in rev-vdW-DF2, 0.15 (34%) in r²SCAN+rVV10, 0.18 (40%) in optB88-vdW and 0.07 (16%) in RPBE. So rev-vdW-DF2 met our pass mark (20% in the layers, and 0.2 eV and 50% in the falls). No measured case was of a large ligand, or on Mo or a compound.", "For 42 random fragments and faces, a search twice as long from another seed differed by 0.010 eV a copy on average over 216 counts (4% of their mean change with coverage), and 0.24 at worst, where no atom of the slab had moved by over 0.8 Å. Where one had, it was 0.037 eV a copy on average over 69 counts (11% of their mean change with coverage), and 0.23 at worst.", "In 54 random cases with no spin in the narrower cells, VASP's r²SCAN+rVV10 gave the changes in a copy's mean energy with coverage within 0.011 eV of this program's on average (2.4% of their mean size), and 0.05 eV at worst."], "search": "At each count the learned potential PET-MAD began 64 to 80 relaxations, of ordered and random arrangements and of changes to the lowest. Another learned potential also ranked the lowest, with short anneals. DFT relaxed up to 4 of each count, and a lower one may exist.", "reaction": "½ O2(g) → O*", "how_to_read": "A further copy's energy is the mean for those added since the row before. Structures have z from the clean slab's highest atom. Only the last listed copy vibrates, with everything else still, and it needn't be a typical one.", "clean_face_in_rev-vdW-DF2": {"sides_Å": [[10.41, 0.0], [-3.47, 9.82]], "repeats_of_its_smallest_cell": 8, "work_function_eV": 5.22, "highest_atoms_Å": "Al 6.94 6.14 -2.25; Al 1.74 6.14 -2.25; Al 5.21 3.68 -2.25; Al 8.68 1.23 -2.25; Al 0.00 3.68 -2.25; Al 3.47 1.23 -2.25; Al 3.47 8.59 -2.25; Al -1.74 8.59 -2.25; Ir 4.34 6.14 -2.33; Ir -0.87 6.14 -2.33; Ir 2.60 3.68 -2.33; Ir 6.08 1.23 -2.33; Ir 7.81 3.68 -2.33; Ir 0.87 1.23 -2.33; Ir 0.87 8.59 -2.33; Ir 6.08 8.59 -2.33; Al 5.21 7.36 0.00; Al 0.00 7.36 0.00; Al 3.47 4.91 0.00; Al 6.94 2.45 0.00; Al -1.73 4.91 0.00; Al 1.74 2.45 0.00; Al 5.21 0.00 0.00; Al 0.00 0.00 0.00; Ir 6.08 4.91 -0.25; Ir 0.87 4.91 -0.25; Ir 4.34 2.45 -0.24; Ir 7.81 0.00 -0.24; Ir -0.87 2.45 -0.24; Ir 2.60 0.00 -0.24; Ir 2.60 7.36 -0.25; Ir -2.60 7.36 -0.25"}, "layers": [{"copies": 1, "per_nm²": 1.0, "each_further_copy_eV": {"rev-vdW-DF2": -2.8, "r²SCAN+rVV10": -2.85, "optB88-vdW": -2.91, "RPBE": -2.28, "range": "0.63 eV, 23% of their mean size (0.11 eV without RPBE)", "signs": "agree"}, "in_rev-vdW-DF2": {"copies_by_their_bonds": {"O to 2 Al and 1 Ir": 1}, "bonds_to_the_slab_Å": {"O–Al": "1.83", "O–Ir": "2.20"}, "mean_bader_charge_e": -1.44, "work_function_eV": 5.27, "largest_move_of_a_slab_atom_Å": 0.15, "the_last_copy's_wavenumbers_cm-1": "258 436 493", "structure_Å": "O 6.45 0.96 1.02"}}, {"copies": 4, "per_nm²": 3.9, "each_further_copy_eV": {"rev-vdW-DF2": -3.13, "r²SCAN+rVV10": -3.21, "optB88-vdW": -3.26, "RPBE": -2.58, "range": "0.68 eV, 22% of their mean size (0.13 eV without RPBE)", "signs": "agree"}, "mean_of_all_copies_eV": {"rev-vdW-DF2": -3.05, "r²SCAN+rVV10": -3.12, "optB88-vdW": -3.17, "RPBE": -2.5}, "in_rev-vdW-DF2": {"copies_by_their_bonds": {"O to 2 Al and 1 Ir": 4}, "bonds_to_the_slab_Å": {"O–Al": "1.82", "O–Ir": "2.14"}, "to_the_nearest_other_copy_Å": "3.00 to 3.01", "mean_bader_charge_e": -1.45, "work_function_eV": 5.46, "largest_move_of_a_slab_atom_Å": 0.38, "the_last_copy's_wavenumbers_cm-1": "337 425 554", "structure_Å": "O 6.54 0.90 1.07; O 8.27 3.35 1.07; O 1.33 8.26 1.07; O -0.41 5.81 1.07"}}, {"copies": 6, "per_nm²": 5.9, "each_further_copy_eV": {"rev-vdW-DF2": -2.96, "r²SCAN+rVV10": -3.08, "optB88-vdW": -3.05, "RPBE": -2.47, "range": "0.61 eV, 21% of their mean size (0.12 eV without RPBE)", "signs": "agree"}, "mean_of_all_copies_eV": {"rev-vdW-DF2": -3.02, "r²SCAN+rVV10": -3.11, "optB88-vdW": -3.13, "RPBE": -2.49}, "in_rev-vdW-DF2": {"copies_by_their_bonds": {"O to 2 Al and 1 Ir": 6}, "bonds_to_the_slab_Å": {"O–Al": "1.81 to 1.82", "O–Ir": "2.15 to 2.22"}, "to_the_nearest_other_copy_Å": "2.98 to 3.03", "mean_bader_charge_e": -1.43, "work_function_eV": 5.69, "largest_move_of_a_slab_atom_Å": 0.39, "the_last_copy's_wavenumbers_cm-1": "331 448 554", "structure_Å": "O 1.36 8.26 1.11; O 8.19 3.41 1.07; O -0.48 5.87 1.07; O 1.16 1.01 1.03; O 2.91 3.48 1.03; O 6.55 0.87 1.11"}}, {"copies": 8, "per_nm²": 7.8, "each_further_copy_eV": {"rev-vdW-DF2": -3.0, "r²SCAN+rVV10": -3.11, "optB88-vdW": -3.1, "RPBE": -2.48, "range": "0.63 eV, 22% of their mean size (0.11 eV without RPBE)", "signs": "agree"}, "mean_of_all_copies_eV": {"rev-vdW-DF2": -3.01, "r²SCAN+rVV10": -3.11, "optB88-vdW": -3.12, "RPBE": -2.49}, "in_rev-vdW-DF2": {"copies_by_their_bonds": {"O to 2 Al and 1 Ir": 8}, "bonds_to_the_slab_Å": {"O–Al": "1.81", "O–Ir": "2.16"}, "to_the_nearest_other_copy_Å": "3.01", "mean_bader_charge_e": -1.41, "work_function_eV": 5.97, "largest_move_of_a_slab_atom_Å": 0.28, "the_last_copy's_wavenumbers_cm-1": "300 454 563", "structure_Å": "O -0.49 5.87 1.07; O 6.46 8.32 1.07; O 6.46 0.96 1.07; O 2.99 3.41 1.07; O 8.19 3.41 1.07; O 4.72 5.87 1.07; O 1.25 8.32 1.07; O 1.25 0.96 1.07"}}, {"copies": 9, "per_nm²": 8.8, "mean_of_all_copies_eV": {"rev-vdW-DF2": -2.93, "r²SCAN+rVV10": -3.03, "optB88-vdW": -3.06, "RPBE": -2.42}, "in_rev-vdW-DF2": {"copies_by_their_bonds": {"O to 2 Al and 1 Ir": 8, "O to 2 Al": 1}, "bonds_to_the_slab_Å": {"O–Al": "1.77 to 1.83", "O–Ir": "2.15 to 2.34"}, "to_the_nearest_other_copy_Å": "2.97 to 3.10", "mean_bader_charge_e": -1.43, "work_function_eV": 5.79, "largest_move_of_a_slab_atom_Å": 1.29, "the_last_copy_is_bonded": "O to 2 Al and 1 Ir", "the_last_copy's_wavenumbers_cm-1": "343 415 597", "structure_Å": "O 7.57 3.79 1.06; O 1.06 1.02 1.04; O 1.18 8.40 1.02; O 4.67 5.90 1.08; O -0.59 5.91 1.04; O 2.31 3.89 1.05; O 6.54 8.25 1.18; O 8.48 0.97 1.93; O 5.57 1.58 1.20"}}, {"copies": 10, "per_nm²": 9.8, "mean_of_all_copies_eV": {"rev-vdW-DF2": -2.87, "r²SCAN+rVV10": -2.98, "optB88-vdW": -3.0, "RPBE": -2.35}, "in_rev-vdW-DF2": {"copies_by_their_bonds": {"O to 2 Al and 1 Ir": 8, "O to 1 Al and 2 Ir": 2}, "bonds_to_the_slab_Å": {"O–Al": "1.75 to 1.81", "O–Ir": "2.05 to 2.28"}, "to_the_nearest_other_copy_Å": "2.76 to 3.13", "mean_bader_charge_e": -1.38, "work_function_eV": 5.82, "largest_move_of_a_slab_atom_Å": 1.09, "the_last_copy_is_bonded": "O to 1 Al and 2 Ir", "the_last_copy's_wavenumbers_cm-1": "329 393 671", "structure_Å": "O 2.77 3.56 0.96; O 1.61 0.94 1.30; O 9.32 0.70 0.85; O -0.40 5.80 1.11; O 8.13 3.39 1.11; O 4.86 5.53 1.30; O 5.57 1.59 1.18; O 1.25 8.39 1.11; O 6.94 7.98 1.66; O 4.18 8.17 0.85"}}, {"copies": 12, "per_nm²": 11.7, "mean_of_all_copies_eV": {"rev-vdW-DF2": -2.76, "r²SCAN+rVV10": -2.88, "optB88-vdW": -2.88, "RPBE": -2.21}, "in_rev-vdW-DF2": {"copies_by_their_bonds": {"O to 2 Al and 1 Ir": 7, "O to 1 Al and 2 Ir": 3, "O to 2 Al": 1, "O to 2 Al and 2 Ir": 1}, "bonds_to_the_slab_Å": {"O–Al": "1.73 to 1.90", "O–Ir": "2.01 to 2.33"}, "to_the_nearest_other_copy_Å": "2.59 to 3.00", "mean_bader_charge_e": -1.37, "work_function_eV": 5.65, "largest_move_of_a_slab_atom_Å": 1.34, "the_last_copy_is_bonded": "O to 1 Al and 2 Ir", "the_last_copy's_wavenumbers_cm-1": "289 433 686", "structure_Å": "O 3.11 3.47 1.09; O 1.64 0.88 1.37; O 9.33 0.49 0.88; O 0.00 5.84 1.39; O 8.30 2.99 1.44; O 4.96 5.53 1.43; O 5.68 1.54 1.13; O 0.79 8.72 1.01; O 6.98 7.94 1.75; O 4.14 8.10 0.88; O 0.34 3.38 0.64; O 7.87 5.47 0.72"}}, {"copies": 14, "per_nm²": 13.7, "mean_of_all_copies_eV": {"rev-vdW-DF2": -2.65, "r²SCAN+rVV10": -2.77, "optB88-vdW": -2.79, "RPBE": -2.11}, "in_rev-vdW-DF2": {"copies_by_their_bonds": {"O to 2 Al and 1 Ir": 7, "O to 1 Al and 2 Ir": 4, "O to 2 Al and 2 Ir": 2, "O to 2 Al": 1}, "bonds_to_the_slab_Å": {"O–Al": "1.71 to 2.00", "O–Ir": "2.00 to 2.31"}, "to_the_nearest_other_copy_Å": "2.57 to 2.95", "copies_under_a_slab_atom": 2, "mean_bader_charge_e": -1.36, "work_function_eV": 5.71, "largest_move_of_a_slab_atom_Å": 1.62, "the_last_copy_is_bonded": "O to 2 Al and 2 Ir", "the_last_copy's_wavenumbers_cm-1": "340 477 608", "structure_Å": "O 9.61 0.62 0.66; O 4.35 0.89 0.88; O 0.43 3.32 1.09; O 3.27 3.54 1.38; O 6.60 7.88 1.37; O 8.42 3.25 2.48; O 1.50 8.08 1.37; O 6.06 3.10 0.79; O 7.02 0.58 1.72; O -0.16 5.81 1.39; O 7.75 5.30 0.77; O 4.02 6.36 1.05; O 1.69 0.80 1.65; O -1.34 8.32 0.54"}}, {"copies": 16, "per_nm²": 15.6, "mean_of_all_copies_eV": {"rev-vdW-DF2": -2.55, "r²SCAN+rVV10": -2.67, "optB88-vdW": -2.7, "RPBE": -2.0}, "in_rev-vdW-DF2": {"copies_by_their_bonds": {"O to 2 Al": 6, "O to 1 Al and 2 Ir": 6, "O to 2 Al and 2 Ir": 2, "O to 2 Al and 1 Ir": 2}, "bonds_to_the_slab_Å": {"O–Al": "1.70 to 1.97", "O–Ir": "2.00 to 2.30"}, "to_the_nearest_other_copy_Å": "2.61 to 2.84", "copies_under_a_slab_atom": 4, "mean_bader_charge_e": -1.36, "work_function_eV": 5.8, "largest_move_of_a_slab_atom_Å": 1.6, "the_last_copy_is_bonded": "O to 2 Al", "the_last_copy's_wavenumbers_cm-1": "234 438 800", "structure_Å": "O 6.85 4.45 1.86; O -1.64 6.73 2.29; O 4.66 4.04 0.49; O -2.58 9.23 0.83; O 2.93 8.95 0.49; O -0.85 4.32 0.83; O 1.94 4.24 1.76; O 0.09 1.82 2.30; O 0.74 6.64 0.76; O 7.77 2.13 0.71; O 2.48 1.73 0.76; O 0.20 9.15 1.76; O 5.26 1.69 1.53; O 6.03 7.04 0.71; O 3.52 6.59 1.53; O 5.12 9.36 1.86"}}], "denser_layers": "With 17 copies PET-MAD's relaxations left no such layer: two copies came within bonding distance (28 starts); one of the slab's atoms left its site (4 starts). DFT didn't try that count. So the last row is where the search ended, and a real layer may saturate before or after it.", "whether_the_methods_agree_on_further_copies": {"margin_eV": 0.05, "on_each_member's_sign": {"agree": 4, "disagree": 0}, "on_each_pair's_order": {"agree": 5, "disagree": 0, "too_close_to_tell": 1}}, "doubts": ["Some of these results are doubtful; see the notes after them."], "notes_on_the_results": {"doubts": ["With 9, 10, 12, 14, 16 in the cell, atoms of the slab move by up to 1.6 Å, which the listed structures don't show. So those energies include a lifting of atoms or a rebuilding of the face, which wasn't searched for itself. They can lie several eV a cell above the lowest, so no further copy's energy is listed between such a row and the next."]}, "run_times": ["a search for a fragment's layers with the learned potential PET-MAD (82 atoms): 1,452 s on 16 vCPUs (AMD EPYC).", "anneals by molecular dynamics, and relaxations with a learned potential, and not DFT, 9 runs (65 to 80 atoms): 80 to 131 s each on one shared H100.", "relaxations with a learned potential, and not DFT, 9 runs (65 to 80 atoms): 1 to 2 s each on one shared H100.", "rev-vdW-DF2 relaxation of a slab in our DFT code, 33 runs (64 to 80 atoms): 18 to 129 s each on 16 vCPUs (AMD EPYC, Intel Xeon).", "rev-vdW-DF2 single point on a slab in our DFT code, with a search for lower electronic states, 11 runs (64 to 80 atoms): 18 to 288 s each on 16 vCPUs (AMD EPYC).", "r²SCAN+rVV10 single point on a slab in our DFT code, with a search for lower electronic states, 10 runs (64 to 80 atoms): 67 to 146 s each on 16 vCPUs (AMD EPYC).", "optB88-vdW single point on a slab in our DFT code, with a search for lower electronic states, 10 runs (64 to 80 atoms): 24 to 57 s each on 16 vCPUs (AMD EPYC).", "RPBE single point on a slab in our DFT code, with a search for lower electronic states, 10 runs (64 to 80 atoms): 18 to 38 s each on 16 vCPUs (AMD EPYC).", "rev-vdW-DF2 force constants of an adsorbate by finite differences in our DFT code, 9 runs (65 to 80 atoms): 70 to 121 s each on 16 vCPUs (AMD EPYC)."]}